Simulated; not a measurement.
{"formula": "Sr3NiIr2O9", "space_group": "P-3m1", "property": "electric field gradients and quadrupole couplings", "method": {"name": "r²SCAN+U (U = 2.4 eV on Ni)", "program": "our DFT code", "known_error": "These runs use our DFT code's usual PAW data, as the ground state did."}, "notes": ["The gradients are for atoms at rest. Vzz is the tensor's principal value of largest size. A coupling is the size of eQVzz/h, for the isotope's tabulated quadrupole moment Q (Stone, IAEA, INDC(NDS)-0833, 2021). A site's number counts its element's sites in the structure's order.", "Spin–orbit coupling is left out, which can move the gradients at and beside Ir. In our tests it moved some heavy elements' by next to nothing, and Bi's in Bi₂Se₃ by over half.", "The gradients are those of the magnetic state, whose order, uneven filling of the orbitals or slight distortion can give a site a gradient or an asymmetry that the structure's symmetry forbids. Where it makes a site's atoms differ, the largest is given. An NQR line leaves out the hyperfine field of that order, which would split it.", "The gradient at Ir depends on how its open d shell is filled, which spin–orbit coupling, left out here, can change. In our tests on four salts of Fe with nearly degenerate d orbitals, the splittings were mostly 1.6 to 3 times too large.", "The remaining notes are on the crystal's structure and ground state.", "The magnetic orders were compared without spin–orbit coupling, which is strong on Ir, and can change which is lowest.", "r²SCAN+U can choose the wrong magnetic order, or give one to a crystal that really has none."], "caution": "Some of these results are doubtful; see the notes after them.", "structure": {"cell": {"a": 5.575, "c": 6.844}, "sites": [["Sr", "1a", 0, 0, 0], ["Sr", "2d", "1/3", "2/3", 0.347], ["Ni", "1b", 0, 0, 0.5], ["Ir", "2d", "1/3", "2/3", 0.833], ["O", "3e", 0.5, 0, 0], ["O", "6i", 0.1704, 0.8296, 0.6721]], "relaxed_in": "r²SCAN+U (U = 2.4 eV on Ni)", "starting_structure": "a calculated one from the Alexandria database"}, "values": {"sites": {"Sr1": {"Vzz_1e21_V_per_m2": -2.24, "asymmetry": 0.0, "isotope": "87Sr", "quadrupole_coupling_size_MHz": 16.5, "highest_NQR_line_MHz": 2.75}, "Sr2": {"Vzz_1e21_V_per_m2": 1.23, "asymmetry": 0.0, "isotope": "87Sr", "quadrupole_coupling_size_MHz": 9.07, "highest_NQR_line_MHz": 1.51}, "Ni": {"Vzz_1e21_V_per_m2": -0.07, "asymmetry": 0.0, "isotope": "61Ni", "quadrupole_coupling_size_MHz": 0.283, "highest_NQR_line_MHz": 0.141}, "Ir": {"Vzz_1e21_V_per_m2": -1.97, "asymmetry": 0.0, "Vzz_axis": "along c", "isotope": "191Ir", "quadrupole_coupling_size_MHz": 38.9, "highest_NQR_line_MHz": 19.4}, "O1": {"Vzz_1e21_V_per_m2": 11.3, "asymmetry": 0.02, "isotope": "17O", "quadrupole_coupling_size_MHz": 6.98, "highest_NQR_line_MHz": 2.09}, "O2": {"Vzz_1e21_V_per_m2": 11.6, "asymmetry": 0.0, "isotope": "17O", "quadrupole_coupling_size_MHz": 7.18, "highest_NQR_line_MHz": 2.15}}}, "ground_state": {"method": "r²SCAN+U", "program": "our DFT code", "energy_above_hull_meV_per_atom": 25, "magnetic_order": "ferromagnetic"}, "notes_on_the_results": {"notes": ["At Ir, a coarser mesh of k-points changes the gradient by 11%.", "By Löwdin's projections in our DFT code, Ir's d orbitals hold 6.78 electrons, and dxy + dx²−y² − (dxz + dyz)/2 − dz² is −0.01, with z along the axis of Vzz. These counts move charge from anions to cations, so they compare only between sites with like neighbours, and to about 0.03 electron. A positive imbalance makes Vzz more positive, but uneven p orbitals, which aren't counted, often outweigh it.", "The gradient at Ir is less sure than the known error says.", "The gradient at Ni is less sure than the known error says. In our repeats of gradients over 0.3 × 10²¹ V/m² that passed our other checks, our DFT code's and VASP's sizes differed by over a quarter at 17 of 48 sites of Ni, against 4% of the sites of most other elements.", "At Sr1, Sr2, Ni, O1 and O2, a coarser mesh of k-points may change the gradient by up to a quarter, or by 0.04 × 10²¹ V/m² where it is small.", "The remaining notes are on the crystal's structure and ground state.", "The Ir ions lie on a symmetry axis and, by a rough count from the net moment, may have their d level partly filled, and no run started from a Jahn–Teller distortion that alternates from ion to ion. So r²SCAN+U could have missed a gap that needs such a distortion, or an order of the orbitals or charges.", "The electrons with a U may settle in several states, and this is the lowest that a search found in this cell.", "The crystal comes out as a metal with its U, which suits insulators: a U favours moments, and an order of charges or orbitals that would open a gap can be missed."]}, "run_times": {"this_property": ["Our DFT code, r²SCAN+U single point with electric field gradients (15 atoms, 1,152 k-points, spin-polarised): 34 s on 16 vCPUs (Intel Xeon).", "Our DFT code, r²SCAN+U single point with electric field gradients on a coarser k-mesh as a check (15 atoms, 486 k-points, spin-polarised): 2.1 min on 4 vCPUs (Intel Xeon).", "Our DFT code, r²SCAN+U single point (15 atoms, 1,152 k-points, spin-polarised): 53 s on 16 vCPUs (AMD EPYC).", "Together these used 32 vCPU-minutes."]}}